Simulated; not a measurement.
{"formula": "K4YNp3O12", "space_group": "Im-3m", "property": "band gap", "method": {"name": "HSE06, without phonons or spin–orbit coupling", "program": "dft", "known_error": "We have no test on such magnets, and in our tests on four magnetic dioxides of actinides HSE06 missed the measured gap by 0.3 eV on average."}, "notes": ["HSE06 with spin–orbit coupling isn't set up here for magnets.", "Spin–orbit coupling, which is left out, splits a partly filled f shell, and may change this gap markedly.", "The remaining notes are on the crystal's structure and ground state.", "A partly filled 5f shell has several states in r²SCAN, and a calculation can end in one that is up to 0.1 eV per atom above the lowest, with another gap and another ranking of the magnetic orders.", "The ground state's moments on neptunium are the spins alone, without the orbital moments that spin–orbit coupling brings. The real moments on neptunium, and their order, may be quite different, or they may vanish.", "r²SCAN puts the filled 5f levels of neptunium too high and the empty ones too low, so the real gap may be much wider than r²SCAN's, as it was by 1.5 to 2 eV in our tests of three dioxides.", "r²SCAN can choose the wrong magnetic order, or give one to a crystal that really has none."], "caution": "Some of these results are doubtful; see the notes after them.", "values": {"band_gap_eV": 2.69, "gap_type": null, "least_direct_gap_eV": null, "band_gap_with_spin_orbit_eV": null}, "structure": {"cell": {"a": 8.527}, "sites": [["K", "8c", 0.25, 0.25, 0.25], ["Y", "2a", 0, 0, 0], ["Np", "6b", 0, 0.5, 0.5], ["O", "12d", 0.25, 0, 0.5], ["O", "12e", 0.2656, 0, 0]], "relaxed_in": "r²SCAN", "starting_structure": "a calculated one from the Alexandria database"}, "ground_state": {"method": "r²SCAN", "program": "dft", "energy_above_hull_meV_per_atom": 8, "band_gap_eV": 0.43, "band_gap_with_spin_orbit_eV": 0.0, "magnetic_order": "antiferromagnetic"}, "notes_on_the_results": {"notes": ["Whether the gap is direct is left open, since the calculated cell, of 40 atoms, is nearly 8 copies of a smaller one, whose bands it folds together.", "HSE06's state is the lower of two that were found with the d or f orbitals filled differently, by 2 meV per atom.", "The remaining notes are on the crystal's structure and ground state.", "In its magnetic order, a distortion shifts atoms by up to 0.07 Å, which is averaged out in the structure that is given."]}, "run_times": {"this_property": ["HSE06 single point with band energies, 2 runs (40 atoms, 3×3×3 k-mesh, bands at 6 k-points, spin-polarised): 15 to 26 min each on 32 vCPUs (Intel Xeon).", "PBEsol+U single point, 2 runs (40 atoms, 4 k-points, spin-polarised): 62 to 86 s each on 4 vCPUs (Intel Xeon).", "PBEsol+U search for the lowest filling of the orbitals (40 atoms, 4 k-points, spin-polarised, light settings): 18 min on 4 vCPUs (Intel Xeon).", "Together these used 23 vCPU-hours."]}}